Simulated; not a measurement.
{"formula": "C11H16O3", "space_group": "C222_1", "property": "band gap", "method": {"name": "HSE06, without phonons or spin–orbit coupling, but for the values that name the coupling", "program": "dft", "known_error": "In our tests on crystals of molecules or rare-gas atoms, HSE06's gap was 2 to 4.6 eV narrower than our G₀W₀'s and 3.8 narrower than one measured band gap, though 0.3 above one edge of absorption."}, "notes": ["HSE06's band edges were sought on its k-mesh, at points where the ground state's bands lie at or near their edges, and where its own levels pointed to a narrower gap. So a place that symmetry doesn't fix is usually taken from those bands, and is only rough.", "Coordinates of k are in the reciprocal axes of the conventional cell."], "structure": {"cell": {"a": 7.553, "b": 9.828, "c": 12.216}, "sites": [["C", "4a", 0.1599, 0, 0], ["C", "8c", 0.1235, 0.0779, 0.5034], ["C", "8c", 0.1397, 0.1467, 0.3915], ["C", "8c", 0.2097, 0.4125, 0.8233], ["C", "8c", 0.2412, 0.436, 0.1947], ["C", "8c", 0.248, 0.3621, 0.0852], ["H", "8c", 0.0152, 0.1323, 0.3467], ["H", "8c", 0.0825, 0.397, 0.8646], ["H", "8c", 0.1169, 0.3657, 0.0472], ["H", "8c", 0.1369, 0.392, 0.2455], ["H", "8c", 0.135, 0.0792, 0.7397], ["H", "8c", 0.1563, 0.2559, 0.4046], ["H", "8c", 0.2017, 0.3587, 0.7452], ["H", "8c", 0.2185, 0.2455, 0.5944], ["O", "4a", 0.3196, 0, 0], ["O", "8c", 0.0599, 0.1004, 0.9584]], "relaxed_in": "r²SCAN+rVV10", "starting_structure": "a measured one from the Crystallography Open Database"}, "values": {"band_gap_eV": 7.66, "gap_type": "direct", "valence_top_at": "near k = (0.09, 1, 0)", "conduction_bottom_at": "near k = (0.09, 1, 0)", "least_direct_gap_eV": 7.66, "band_gap_with_spin_orbit_eV": 7.66}, "ground_state": {"method": "r²SCAN+rVV10", "program": "dft", "energy_above_hull_meV_per_atom": 104, "band_gap_eV": 6.48, "magnetic_order": "none"}, "notes_on_the_results": {"notes": ["Spin–orbit coupling doesn't change the gap in r²SCAN on this structure, and so is taken not to change HSE06's.", "The remaining notes are on the crystal's structure and ground state.", "Its volume ends 8% smaller than in the measured structure from which it began. The calculation leaves out thermal and zero-point expansion."]}, "run_times": {"this_property": ["HSE06 single point with band energies (60 atoms, 16 k-points, bands at 5 k-points): 34 s on 16 vCPUs (AMD EPYC).", "r²SCAN single point (60 atoms, 18 k-points): 21 s on 4 vCPUs (AMD EPYC).", "r²SCAN single point (60 atoms, 96 k-points): 15 s on 16 vCPUs (AMD EPYC).", "r²SCAN single point with band energies, 3 runs (60 atoms, 18 k-points): from 10 s (bands at 7 k-points) to 20 s (bands at 54 k-points) on 16 vCPUs (AMD EPYC), summing to 42 s.", "r²SCAN+SOC single point with band energies (60 atoms, 18 k-points, with a search for the band edges over many further k-points): 78 s on 16 vCPUs (AMD EPYC).", "Together these used 46 vCPU-minutes.", "Of these, the runs added for a study of the band edges with spin–orbit coupling (methods run: r²SCAN, r²SCAN+SOC) used 37 vCPU-minutes.", "A calculation may also rest on runs that weren't added for it."]}}